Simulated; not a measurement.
{"material": "amorphous B₁O₀.₃₃N₀.₇₈ on Ge", "family": "amorphous insulators on silicon, germanium and other cubic channels", "design": {"channel": "Ge", "host": "B", "guest": null, "share": 0.5, "nitrogen": 0.7}, "what": "one periodic stack of amorphous B₁O₀.₃₃N₀.₇₈ and Ge(001), with two interfaces", "formula": "B89Ge88N77O34", "method": "A stack is periodic, with two abrupt interfaces on Ge(001), and has no native oxide, interlayer, hydrogen or fixed charge. The insulator has just enough extra anions to take the electrons of the faces' cut bonds. The insulator was melted and quenched between the faces by the learned potential PET-MAD, with every mass set to 25 u, under restraints that keep the channel whole, its back bonds free of anions, the anions apart and the film unpolarised. Then r²SCAN relaxed it for up to about eight steps at one k-point, with the channel's inner planes held, and lined up the two sides by the potentials at their atoms. The insulator's edges are medians over 6 cells of the glass alone, which PET-MAD quenched and r²SCAN relaxed. They are from PBE0 with 1/ε∞ of exact exchange, in one snapshot of PET-MAD's zero-point and 300 K vibrations. The channel's edges are HSE06's at r²SCAN's lattice, with the valence edge raised as spin–orbit coupling raises r²SCAN's. The code is our DFT code, but for the channel's lattice and spin–orbit shift and the glass's ε∞, which are VASP's.", "check_against_measurements": {"summary": "This method failed its check, against internal photoemission from one group on 12 channels and photoemission from seven groups on silicon. Between channels, a change in the insulator's conduction edge over the channel's valence edge was 0.68 eV off (root mean square), where 0.5 was allowed and predicting no change gives 0.70. A change of insulator was 0.69 eV off for electrons, against 0.64, and 0.87 for holes, against 0.92. Without silica, both were about twice as far off as predicting no change. Against internal photoemission, the conduction edges of insulators other than silica lay 0.5 eV too low on silicon, on average, and 0.5 eV too high on germanium. Barriers for holes were 0.7 eV too high on average, and Al₂O₃'s and HfO₂'s on silicon 0.9 to 2.3 eV too high. Nine of the alloy channels weren't compared, SiGe among them. The channel's gap, which the barrier for electrons subtracts, is unchecked, as are the density, the permittivity and the bonds.", "properties": {}}, "caveats": ["The potential feels no long-range field, and it sets where the ions near the interface end up, and so the interface's dipole. Melting eight pairs again in r²SCAN moved their mean barriers by up to 0.7 eV, and the standard errors leave that out.", "A stack has a gap if r²SCAN gives it over 0.3 eV at its one k-point. The others are averaged in, and the mean is unsound if they are the majority.", "By our own rule, a cell is partly crystallised if its cations' strongest Bragg peak is over half a perfect crystal's. Glassy ones have 0.15 to 0.4 of it, and some lie between.", "The hybrid's gaps of these glasses can miss those of real films by about 2 eV either way. Silica's is 9.9 eV against a measured 8.9 (Afanas'ev and Stesmans, 2000)."], "this_stack": {"electron_barrier_ev": null, "hole_barrier_ev": null, "r2scan_gap_at_one_k_point_ev": 0.069}, "mean_of_all_stacks": {"electron_barrier_ev": null, "hole_barrier_ev": null, "percent_with_a_gap": 0.0}, "partly_crystallised": false, "strongest_bragg_peak_of_the_cations": 0.155, "mean_atom_of_the_channel_faces": {"bonds_to_insulator_anions": 1.812, "bonds_to_insulator_cations": 0.062, "bonds_along_the_face": 0.125, "share_with_under_four_bonds": 0.125}, "largest_force_left_ev_angstrom": 0.215, "quench_ps": 13.8, "structure_from_learned_potential": {"lattice_angstrom": [[11.361, 0.0, 0.0], [0.0, 11.361, 0.0], [0.0, 0.0, 33.934]], "sites_fractional": [["Ge", 0.0017, 0.9859, 0.4409], ["Ge", 0.2765, 0.291, 0.4199], ["Ge", 0.994, 0.5027, 0.4262], ["Ge", 0.2668, 0.7558, 0.4299], ["Ge", 0.472, 0.9886, 0.4074], ["Ge", 0.7835, 0.2737, 0.4146], ["Ge", 0.5108, 0.4735, 0.4157], ["Ge", 0.7663, 0.7983, 0.4131], ["Ge", 0.1261, 0.3938, 0.378], ["Ge", 0.364, 0.1417, 0.3751], ["Ge", 0.1285, 0.8743, 0.3856], ["Ge", 0.384, 0.6294, 0.3817], ["Ge", 0.6365, 0.3675, 0.3706], ["Ge", 0.8963, 0.1147, 0.3801], ["Ge", 0.6268, 0.8896, 0.3686], ["Ge", 0.8822, 0.637, 0.3792], ["Ge", 0.0054, 0.253, 0.3368], ["Ge", 0.2427, 0.0017, 0.3374], ["Ge", 0.0055, 0.7587, 0.3372], ["Ge", 0.259, 0.5082, 0.3364], ["Ge", 0.501, 0.2493, 0.333], ["Ge", 0.7599, 0.0151, 0.3335], ["Ge", 0.5026, 0.7482, 0.3349], ["Ge", 0.7555, 0.5096, 0.3349], ["Ge", 0.125, 0.125, 0.2929], ["Ge", 0.375, 0.375, 0.2929], ["Ge", 0.125, 0.625, 0.2929], ["Ge", 0.375, 0.875, 0.2929], ["Ge", 0.625, 0.125, 0.2929], ["Ge", 0.875, 0.375, 0.2929], ["Ge", 0.625, 0.625, 0.2929], ["Ge", 0.875, 0.875, 0.2929], ["Ge", 0.0, 0.0, 0.2511], ["Ge", 0.25, 0.25, 0.2511], ["Ge", 0.0, 0.5, 0.2511], ["Ge", 0.25, 0.75, 0.2511], ["Ge", 0.5, 0.0, 0.2511], ["Ge", 0.75, 0.25, 0.2511], ["Ge", 0.5, 0.5, 0.2511], ["Ge", 0.75, 0.75, 0.2511], ["Ge", 0.125, 0.375, 0.2092], ["Ge", 0.375, 0.125, 0.2092], ["Ge", 0.125, 0.875, 0.2092], ["Ge", 0.375, 0.625, 0.2092], ["Ge", 0.625, 0.375, 0.2092], ["Ge", 0.875, 0.125, 0.2092], ["Ge", 0.625, 0.875, 0.2092], ["Ge", 0.875, 0.625, 0.2092], ["Ge", 0.0, 0.25, 0.1674], ["Ge", 0.25, 0.0, 0.1674], ["Ge", 0.0, 0.75, 0.1674], ["Ge", 0.25, 0.5, 0.1674], ["Ge", 0.5, 0.25, 0.1674], ["Ge", 0.75, 0.0, 0.1674], ["Ge", 0.5, 0.75, 0.1674], ["Ge", 0.75, 0.5, 0.1674], ["Ge", 0.125, 0.125, 0.1255], ["Ge", 0.375, 0.375, 0.1255], ["Ge", 0.125, 0.625, 0.1255], ["Ge", 0.375, 0.875, 0.1255], ["Ge", 0.625, 0.125, 0.1255], ["Ge", 0.875, 0.375, 0.1255], ["Ge", 0.625, 0.625, 0.1255], ["Ge", 0.875, 0.875, 0.1255], ["Ge", 0.0081, 0.9942, 0.0831], ["Ge", 0.2509, 0.2509, 0.0826], ["Ge", 0.0054, 0.4994, 0.0829], ["Ge", 0.2554, 0.7469, 0.084], ["Ge", 0.506, 0.9932, 0.0849], ["Ge", 0.7432, 0.2509, 0.0857], ["Ge", 0.5043, 0.4928, 0.0822], ["Ge", 0.757, 0.7431, 0.083], ["Ge", 0.1251, 0.3728, 0.0386], ["Ge", 0.3809, 0.1182, 0.0462], ["Ge", 0.1393, 0.8719, 0.0406], ["Ge", 0.3753, 0.6154, 0.0416], ["Ge", 0.624, 0.3647, 0.0387], ["Ge", 0.8722, 0.1232, 0.0485], ["Ge", 0.6397, 0.8742, 0.0422], ["Ge", 0.8826, 0.6218, 0.0391], ["Ge", 0.9504, 0.2821, 0.0088], ["Ge", 0.2572, 0.0158, 1.0], ["Ge", 0.0227, 0.7398, 0.9981], ["Ge", 0.2295, 0.5234, 0.996], ["Ge", 0.509, 0.2119, 0.9981], ["Ge", 0.76, 0.0041, 0.0003], ["Ge", 0.5088, 0.7433, 0.0038], ["Ge", 0.7976, 0.4492, 0.0033], ["O", 0.1264, 0.2375, 0.7904], ["N", 0.8093, 0.0997, 0.6861], ["B", 0.6804, 0.6048, 0.6991], ["B", 0.5541, 0.7896, 0.7228], ["B", 0.5838, 0.2337, 0.6958], ["B", 0.0939, 0.618, 0.7029], ["N", 0.5718, 0.2115, 0.6553], ["O", 0.1218, 0.6259, 0.9801], ["O", 0.3106, 0.0447, 0.8236], ["O", 0.0496, 0.1406, 0.4476], ["B", 0.085, 0.322, 0.8736], ["N", 0.5099, 0.2294, 0.5803], ["B", 0.4349, 0.9287, 0.9507], ["O", 0.3209, 0.5978, 0.7794], ["B", 0.3894, 0.276, 0.5774], ["B", 0.0201, 0.251, 0.809], ["B", 0.0792, 0.7685, 0.8162], ["B", 0.8901, 0.8231, 0.7875], ["N", 0.7255, 0.9102, 0.7094], ["O", 0.8825, 0.3898, 0.4267], ["O", 0.7089, 0.8783, 0.4929], ["B", 0.9281, 0.06, 0.5976], ["B", 0.0331, 0.2023, 0.7107], ["B", 0.0225, 0.0642, 0.5237], ["B", 0.8255, 0.8587, 0.6195], ["N", 0.4454, 0.4305, 0.7582], ["B", 0.9753, 0.2576, 0.9259], ["N", 0.7082, 0.2766, 0.464], ["O", 0.1331, 0.8275, 0.9135], ["B", 0.9482, 0.3484, 0.5868], ["B", 0.0838, 0.4136, 0.683], ["N", 0.6318, 0.7206, 0.6966], ["B", 0.2291, 0.2946, 0.7809], ["N", 0.6276, 0.499, 0.7172], ["O", 0.2496, 0.4103, 0.7919], ["B", 0.8206, 0.6643, 0.6482], ["O", 0.62, 0.066, 0.8835], ["B", 0.7284, 0.1928, 0.4955], ["N", 0.9279, 0.0597, 0.5544], ["B", 0.3101, 0.4796, 0.6846], ["N", 0.0472, 0.2916, 0.6774], ["B", 0.4298, 0.3086, 0.7497], ["N", 0.3529, 0.0226, 0.9537], ["B", 0.7949, 0.3584, 0.9311], ["B", 0.4272, 0.8861, 0.5992], ["B", 0.7415, 0.7756, 0.8904], ["B", 0.667, 0.788, 0.7925], ["B", 0.1935, 0.0282, 0.7241], ["B", 0.1569, 0.7526, 0.5722], ["N", 0.6427, 0.1169, 0.9826], ["N", 0.595, 0.845, 0.8255], ["N", 0.1555, 0.8984, 0.7302], ["B", 0.2545, 0.3661, 0.5687], ["B", 0.5001, 0.8394, 0.5377], ["O", 0.6171, 0.6286, 0.9508], ["O", 0.9127, 0.3621, 0.9213], ["O", 0.1494, 0.6065, 0.7393], ["N", 0.2784, 0.8335, 0.6708], ["B", 0.5615, 0.6614, 0.9153], ["B", 0.0175, 0.2506, 0.6397], ["B", 0.4012, 0.8692, 0.6716], ["N", 0.7858, 0.0769, 0.4964], ["N", 0.0651, 0.0248, 0.932], ["O", 0.5252, 0.0018, 0.4584], ["N", 0.2964, 0.4858, 0.9466], ["B", 0.6262, 0.5019, 0.9474], ["N", 0.0508, 0.7305, 0.8547], ["N", 0.4902, 0.2923, 0.512], ["B", 0.9642, 0.457, 0.8403], ["B", 0.841, 0.1195, 0.8323], ["B", 0.1865, 0.8213, 0.6993], ["N", 0.456, 0.8935, 0.6355], ["B", 0.1255, 0.18, 0.4764], ["B", 0.2263, 0.4436, 0.9173], ["B", 0.219, 0.6529, 0.7694], ["N", 0.3954, 0.8761, 0.5599], ["B", 0.6205, 0.1147, 0.8451], ["O", 0.2759, 0.0407, 0.5415], ["B", 0.0534, 0.1008, 0.9668], ["B", 0.7773, 0.9647, 0.4747], ["O", 0.8487, 0.7307, 0.8831], ["O", 0.1614, 0.0483, 0.8683], ["N", 0.5051, 0.8199, 0.4965], ["N", 0.0536, 0.2151, 0.8957], ["O", 0.2136, 0.7465, 0.6077], ["N", 0.1616, 0.4027, 0.8901], ["B", 0.3403, 0.4783, 0.7768], ["B", 0.893, 0.1393, 0.7631], ["B", 0.7849, 0.0106, 0.7173], ["N", 0.7481, 0.4414, 0.5122], ["B", 0.4247, 0.0537, 0.8106], ["N", 0.2756, 0.2412, 0.5609], ["B", 0.9339, 0.6712, 0.8616], ["B", 0.4581, 0.9005, 0.4666], ["B", 0.7165, 0.4046, 0.7205], ["N", 0.9739, 0.2007, 0.9629], ["O", 0.04, 0.3325, 0.609], ["B", 0.0572, 0.8972, 0.936], ["B", 0.4161, 0.5194, 0.9334], ["N", 0.4086, 0.3685, 0.443], ["O", 0.8343, 0.4369, 0.7261], ["N", 0.0157, 0.515, 0.693], ["B", 0.3658, 0.6952, 0.885], ["N", 0.5172, 0.443, 0.941], ["B", 0.8367, 0.6758, 0.5786], ["N", 0.1237, 0.098, 0.0009], ["N", 0.0343, 0.9635, 0.4966], ["N", 0.3238, 0.044, 0.7243], ["N", 0.879, 0.0433, 0.8626], ["N", 0.1232, 0.7195, 0.6797], ["N", 0.7012, 0.2804, 0.7116], ["N", 0.6236, 0.7217, 0.8857], ["O", 0.3593, 0.3878, 0.5904], ["B", 0.8088, 0.044, 0.5386], ["N", 0.8074, 0.8009, 0.5802], ["N", 0.9201, 0.2199, 0.731], ["N", 0.8681, 0.9754, 0.6232], ["N", 0.7872, 0.7795, 0.7899], ["O", 0.7193, 0.9877, 0.5587], ["B", 0.449, 0.3266, 0.4788], ["O", 0.5995, 0.8152, 0.5604], ["O", 0.8552, 0.6153, 0.6128], ["N", 0.6448, 0.7288, 0.445], ["B", 0.8736, 0.0707, 0.6524], ["N", 0.7449, 0.4603, 0.9512], ["N", 0.6946, 0.2375, 0.5356], ["B", 0.3776, 0.1317, 0.9302], ["O", 0.7905, 0.6188, 0.4777], ["N", 0.4381, 0.6282, 0.9125], ["B", 0.4113, 0.9559, 0.7381], ["N", 0.8008, 0.5896, 0.6818], ["N", 0.8724, 0.617, 0.5415], ["N", 0.3759, 0.8797, 0.4358], ["B", 0.6892, 0.1826, 0.9526], ["O", 0.5364, 0.9235, 0.928], ["N", 0.1791, 0.7581, 0.7892], ["B", 0.6848, 0.6118, 0.4576], ["O", 0.2073, 0.4371, 0.6765], ["B", 0.2049, 0.7575, 0.6476], ["N", 0.6314, 0.4982, 0.4533], ["N", 0.1706, 0.8482, 0.5445], ["B", 0.5238, 0.8707, 0.7903], ["B", 0.5469, 0.7771, 0.8563], ["B", 0.8042, 0.5556, 0.5119], ["B", 0.3699, 0.1586, 0.7312], ["B", 0.1139, 0.845, 0.7655], ["O", 0.2474, 0.6859, 0.8819], ["N", 0.9573, 0.1441, 0.6294], ["B", 0.8177, 0.9722, 0.8833], ["B", 0.0922, 0.0942, 0.8976], ["B", 0.2188, 0.1494, 0.5404], ["N", 0.4138, 0.5188, 0.6931], ["N", 0.5709, 0.783, 0.7645], ["B", 0.2761, 0.0728, 0.8613], ["N", 0.4918, 0.3057, 0.8814], ["N", 0.9794, 0.8492, 0.9647], ["N", 0.1739, 0.4491, 0.5572], ["B", 0.0727, 0.857, 0.5141], ["N", 0.3227, 0.2445, 0.7589], ["N", 0.015, 0.3485, 0.8379], ["O", 0.226, 0.2394, 0.4666], ["O", 0.4255, 0.7693, 0.8601], ["N", 0.4554, 0.9683, 0.7786], ["O", 0.7213, 0.1437, 0.8262], ["B", 0.1438, 0.7486, 0.8843], ["N", 0.4574, 0.8685, 0.7112], ["B", 0.4487, 0.2001, 0.8663], ["N", 0.1068, 0.1596, 0.5186], ["B", 0.6239, 0.9657, 0.9045], ["N", 0.9238, 0.1699, 0.8031], ["B", 0.5502, 0.2167, 0.6188], ["N", 0.5005, 0.1342, 0.8311], ["N", 0.7333, 0.2518, 0.9269], ["O", 0.4138, 0.8314, 0.9747], ["N", 0.4398, 0.2304, 0.9485], ["O", 0.8229, 0.0425, 0.7558], ["B", 0.2763, 0.9241, 0.5473], ["N", 0.3567, 0.1318, 0.8881], ["N", 0.484, 0.2236, 0.723], ["N", 0.7962, 0.7851, 0.6521], ["N", 0.8416, 0.9289, 0.4405], ["B", 0.1241, 0.5473, 0.5618], ["B", 0.6911, 0.4026, 0.4756], ["N", 0.0761, 0.6576, 0.5627], ["B", 0.4992, 0.4887, 0.7222], ["N", 0.8517, 0.3563, 0.569], ["B", 0.7194, 0.813, 0.6861], ["B", 0.4871, 0.3232, 0.9216], ["B", 0.709, 0.8674, 0.563], ["N", 0.9189, 0.5575, 0.8475], ["N", 0.0071, 0.8481, 0.7899], ["O", 0.0064, 0.7573, 0.5051], ["N", 0.1129, 0.1151, 0.7181], ["B", 0.7648, 0.3473, 0.5408], ["N", 0.7367, 0.8999, 0.9018], ["B", 0.6231, 0.8053, 0.4784], ["B", 0.81, 0.2127, 0.7077], ["B", 0.5675, 0.2506, 0.5416], ["B", 0.8845, 0.5134, 0.6998], ["B", 0.9814, 0.6761, 0.5333]]}, "structure_after_r2scan": {"lattice_angstrom": [[11.361, 0.0, 0.0], [0.0, 11.361, 0.0], [0.0, 0.0, 33.934]], "sites_fractional": [["Ge", 0.0077, 0.9492, 0.4445], ["Ge", 0.2705, 0.2831, 0.4191], ["Ge", 0.9896, 0.4981, 0.4299], ["Ge", 0.2616, 0.7378, 0.4289], ["Ge", 0.4541, 0.9864, 0.4093], ["Ge", 0.7771, 0.2722, 0.4156], ["Ge", 0.5078, 0.4608, 0.4182], ["Ge", 0.7628, 0.7844, 0.4134], ["Ge", 0.1262, 0.3951, 0.3794], ["Ge", 0.3571, 0.1372, 0.3735], ["Ge", 0.1269, 0.8595, 0.3841], ["Ge", 0.3857, 0.6186, 0.381], ["Ge", 0.633, 0.3646, 0.37], ["Ge", 0.88, 0.126, 0.3757], ["Ge", 0.6192, 0.8872, 0.3732], ["Ge", 0.8815, 0.6285, 0.3798], ["Ge", 0.0091, 0.2559, 0.3368], ["Ge", 0.2378, 0.9956, 0.3366], ["Ge", 0.9998, 0.7523, 0.3363], ["Ge", 0.2569, 0.5053, 0.3358], ["Ge", 0.4973, 0.2457, 0.3328], ["Ge", 0.7518, 0.0058, 0.3339], ["Ge", 0.5003, 0.7473, 0.3357], ["Ge", 0.7545, 0.5068, 0.3352], ["Ge", 0.125, 0.125, 0.2929], ["Ge", 0.375, 0.375, 0.2929], ["Ge", 0.125, 0.625, 0.2929], ["Ge", 0.375, 0.875, 0.2929], ["Ge", 0.625, 0.125, 0.2929], ["Ge", 0.875, 0.375, 0.2929], ["Ge", 0.625, 0.625, 0.2929], ["Ge", 0.875, 0.875, 0.2929], ["Ge", 0.0, 0.0, 0.2511], ["Ge", 0.25, 0.25, 0.2511], ["Ge", 0.0, 0.5, 0.2511], ["Ge", 0.25, 0.75, 0.2511], ["Ge", 0.5, 0.0, 0.2511], ["Ge", 0.75, 0.25, 0.2511], ["Ge", 0.5, 0.5, 0.2511], ["Ge", 0.75, 0.75, 0.2511], ["Ge", 0.125, 0.375, 0.2092], ["Ge", 0.375, 0.125, 0.2092], ["Ge", 0.125, 0.875, 0.2092], ["Ge", 0.375, 0.625, 0.2092], ["Ge", 0.625, 0.375, 0.2092], ["Ge", 0.875, 0.125, 0.2092], ["Ge", 0.625, 0.875, 0.2092], ["Ge", 0.875, 0.625, 0.2092], ["Ge", 0.0, 0.25, 0.1674], ["Ge", 0.25, 0.0, 0.1674], ["Ge", 0.0, 0.75, 0.1674], ["Ge", 0.25, 0.5, 0.1674], ["Ge", 0.5, 0.25, 0.1674], ["Ge", 0.75, 0.0, 0.1674], ["Ge", 0.5, 0.75, 0.1674], ["Ge", 0.75, 0.5, 0.1674], ["Ge", 0.125, 0.125, 0.1255], ["Ge", 0.375, 0.375, 0.1255], ["Ge", 0.125, 0.625, 0.1255], ["Ge", 0.375, 0.875, 0.1255], ["Ge", 0.625, 0.125, 0.1255], ["Ge", 0.875, 0.375, 0.1255], ["Ge", 0.625, 0.625, 0.1255], ["Ge", 0.875, 0.875, 0.1255], ["Ge", 0.0098, 0.9963, 0.0838], ["Ge", 0.2532, 0.2521, 0.0815], ["Ge", 0.0037, 0.502, 0.0838], ["Ge", 0.2548, 0.7475, 0.0831], ["Ge", 0.5084, 0.9914, 0.0832], ["Ge", 0.7441, 0.2467, 0.0853], ["Ge", 0.4994, 0.4911, 0.081], ["Ge", 0.7522, 0.7461, 0.0844], ["Ge", 0.121, 0.3778, 0.0387], ["Ge", 0.3832, 0.1157, 0.0435], ["Ge", 0.1399, 0.8766, 0.0405], ["Ge", 0.3687, 0.6148, 0.0391], ["Ge", 0.6215, 0.3579, 0.0385], ["Ge", 0.8809, 0.1274, 0.0477], ["Ge", 0.6451, 0.8716, 0.0394], ["Ge", 0.8731, 0.6232, 0.0422], ["Ge", 0.9407, 0.3005, 0.0097], ["Ge", 0.2442, 0.0269, 0.9984], ["Ge", 0.9977, 0.7581, 0.0041], ["Ge", 0.2045, 0.5381, 0.9955], ["Ge", 0.5271, 0.195, 0.9951], ["Ge", 0.7914, 0.9889, 0.0005], ["Ge", 0.5078, 0.7396, 0.0022], ["Ge", 0.7836, 0.4594, 0.0048], ["O", 0.0984, 0.2421, 0.785], ["N", 0.7949, 0.0833, 0.685], ["B", 0.6695, 0.5983, 0.7024], ["B", 0.5399, 0.7885, 0.726], ["B", 0.5616, 0.2166, 0.6939], ["B", 0.0778, 0.6041, 0.7069], ["N", 0.5564, 0.1762, 0.6549], ["O", 0.0941, 0.6437, 0.9822], ["O", 0.2851, 0.0464, 0.8261], ["O", 0.0483, 0.105, 0.4446], ["B", 0.0598, 0.3279, 0.8721], ["N", 0.504, 0.1876, 0.5787], ["B", 0.4292, 0.9318, 0.9518], ["O", 0.305, 0.5922, 0.7795], ["B", 0.3827, 0.2313, 0.5786], ["B", 0.9959, 0.2573, 0.8056], ["B", 0.0614, 0.767, 0.8212], ["B", 0.8734, 0.8331, 0.7944], ["N", 0.6934, 0.9124, 0.7063], ["O", 0.8814, 0.3833, 0.4251], ["O", 0.6715, 0.9011, 0.4786], ["B", 0.914, 0.0485, 0.5957], ["B", 0.0189, 0.1905, 0.7073], ["B", 0.02, 0.038, 0.523], ["B", 0.8106, 0.8454, 0.6192], ["N", 0.4263, 0.4238, 0.7562], ["B", 0.9526, 0.2745, 0.9258], ["N", 0.7061, 0.2665, 0.4644], ["O", 0.0463, 0.8218, 0.9265], ["B", 0.8806, 0.3552, 0.5961], ["B", 0.072, 0.4032, 0.6826], ["N", 0.6198, 0.716, 0.7002], ["B", 0.207, 0.2935, 0.7782], ["N", 0.6126, 0.4896, 0.7166], ["O", 0.2333, 0.4051, 0.7916], ["B", 0.8154, 0.6581, 0.653], ["O", 0.6041, 0.072, 0.8824], ["B", 0.7286, 0.1793, 0.495], ["N", 0.9237, 0.0409, 0.5529], ["B", 0.2964, 0.473, 0.6827], ["N", 0.037, 0.2799, 0.675], ["B", 0.4077, 0.3029, 0.747], ["N", 0.3441, 0.0225, 0.9536], ["B", 0.7727, 0.3737, 0.9315], ["B", 0.4187, 0.8445, 0.6007], ["B", 0.7176, 0.7714, 0.8921], ["B", 0.6481, 0.7952, 0.7986], ["B", 0.1757, 0.0135, 0.7253], ["B", 0.1537, 0.717, 0.5759], ["N", 0.6735, 0.0968, 0.9764], ["N", 0.5626, 0.8411, 0.8295], ["N", 0.1377, 0.8854, 0.7334], ["B", 0.2486, 0.3226, 0.5709], ["B", 0.4936, 0.8165, 0.5357], ["O", 0.5836, 0.639, 0.958], ["O", 0.8901, 0.3793, 0.9213], ["O", 0.1246, 0.5957, 0.7442], ["N", 0.2588, 0.8276, 0.6723], ["B", 0.5301, 0.6696, 0.9202], ["B", 0.9921, 0.2471, 0.638], ["B", 0.3847, 0.8504, 0.6736], ["N", 0.7919, 0.0671, 0.493], ["N", 0.0244, 0.0375, 0.9343], ["O", 0.4781, 0.0093, 0.4621], ["N", 0.2695, 0.4855, 0.9472], ["B", 0.6005, 0.5073, 0.9513], ["N", 0.0261, 0.7383, 0.8608], ["N", 0.4845, 0.2607, 0.5106], ["B", 0.9481, 0.464, 0.8365], ["B", 0.816, 0.1254, 0.829], ["B", 0.1709, 0.8092, 0.702], ["N", 0.4451, 0.8523, 0.6372], ["B", 0.1203, 0.1536, 0.4736], ["B", 0.198, 0.4449, 0.9176], ["B", 0.1978, 0.6426, 0.7732], ["N", 0.391, 0.8409, 0.5606], ["B", 0.5981, 0.1186, 0.8439], ["O", 0.2707, 0.0014, 0.5362], ["B", 0.0374, 0.1235, 0.9667], ["B", 0.7703, 0.9625, 0.4685], ["O", 0.8183, 0.711, 0.8874], ["O", 0.1392, 0.0508, 0.8732], ["N", 0.4887, 0.8106, 0.4938], ["N", 0.026, 0.2234, 0.8954], ["O", 0.2049, 0.7134, 0.6121], ["N", 0.1333, 0.4124, 0.8889], ["B", 0.3241, 0.4726, 0.7761], ["B", 0.8715, 0.1332, 0.7611], ["B", 0.7649, 0.0023, 0.7176], ["N", 0.7372, 0.4228, 0.5157], ["B", 0.3989, 0.0538, 0.8121], ["N", 0.2715, 0.1996, 0.5599], ["B", 0.9108, 0.6719, 0.8635], ["B", 0.433, 0.8956, 0.4673], ["B", 0.6972, 0.3925, 0.7188], ["N", 0.956, 0.2222, 0.9636], ["O", 0.9855, 0.3417, 0.6107], ["B", 0.9946, 0.9189, 0.9435], ["B", 0.3885, 0.525, 0.9354], ["N", 0.4051, 0.3522, 0.4432], ["O", 0.8168, 0.417, 0.725], ["N", 0.0021, 0.4997, 0.6955], ["B", 0.3316, 0.7187, 0.8948], ["N", 0.4943, 0.4496, 0.9409], ["B", 0.8352, 0.6547, 0.5836], ["N", 0.1225, 0.1241, 0.9962], ["N", 0.0325, 0.9301, 0.4992], ["N", 0.3023, 0.0354, 0.7248], ["N", 0.8569, 0.047, 0.8579], ["N", 0.1113, 0.704, 0.6835], ["N", 0.6795, 0.268, 0.7084], ["N", 0.5946, 0.7239, 0.8906], ["O", 0.3505, 0.3387, 0.5947], ["B", 0.8078, 0.0222, 0.5346], ["N", 0.7989, 0.7779, 0.5816], ["N", 0.8996, 0.2027, 0.7254], ["N", 0.8494, 0.9644, 0.6208], ["N", 0.7691, 0.7941, 0.7993], ["O", 0.7192, 0.9566, 0.5509], ["B", 0.4431, 0.3021, 0.4785], ["O", 0.5994, 0.7862, 0.5541], ["O", 0.8632, 0.6081, 0.6195], ["N", 0.6428, 0.7136, 0.446], ["B", 0.859, 0.0583, 0.6498], ["N", 0.721, 0.4727, 0.9535], ["N", 0.6885, 0.2138, 0.5349], ["B", 0.3695, 0.1317, 0.9306], ["O", 0.7776, 0.6079, 0.4849], ["N", 0.406, 0.6391, 0.9184], ["B", 0.3905, 0.9491, 0.7397], ["N", 0.7921, 0.5864, 0.6869], ["N", 0.8689, 0.5857, 0.5478], ["N", 0.3628, 0.8664, 0.4332], ["B", 0.7038, 0.1786, 0.9485], ["O", 0.5294, 0.9313, 0.929], ["N", 0.1559, 0.7461, 0.7935], ["B", 0.6779, 0.5993, 0.4619], ["O", 0.1935, 0.4296, 0.6747], ["B", 0.1925, 0.7399, 0.6511], ["N", 0.6256, 0.4857, 0.4562], ["N", 0.1634, 0.8159, 0.5488], ["B", 0.5007, 0.8709, 0.793], ["B", 0.5148, 0.7824, 0.862], ["B", 0.7926, 0.5372, 0.5176], ["B", 0.3469, 0.1524, 0.7296], ["B", 0.0942, 0.8356, 0.7694], ["O", 0.2139, 0.7321, 0.8988], ["N", 0.9408, 0.1342, 0.6277], ["B", 0.7995, 0.9691, 0.8772], ["B", 0.0616, 0.1019, 0.8989], ["B", 0.2173, 0.1125, 0.537], ["N", 0.4, 0.514, 0.6909], ["N", 0.5613, 0.7907, 0.7672], ["B", 0.253, 0.0757, 0.864], ["N", 0.4662, 0.3086, 0.8822], ["N", 0.9134, 0.888, 0.9766], ["N", 0.1704, 0.4078, 0.5599], ["B", 0.0669, 0.824, 0.5187], ["N", 0.2977, 0.2416, 0.7554], ["N", 0.9938, 0.3515, 0.8355], ["O", 0.213, 0.2248, 0.4635], ["O", 0.3939, 0.7858, 0.8684], ["N", 0.4309, 0.9665, 0.7805], ["O", 0.6963, 0.1499, 0.8236], ["B", 0.0982, 0.7663, 0.8949], ["N", 0.4386, 0.8595, 0.7135], ["B", 0.4265, 0.2024, 0.8664], ["N", 0.1061, 0.1295, 0.5152], ["B", 0.6118, 0.9709, 0.9031], ["N", 0.8981, 0.1771, 0.7992], ["B", 0.5439, 0.1792, 0.6176], ["N", 0.4763, 0.1369, 0.8312], ["N", 0.71, 0.2687, 0.9255], ["O", 0.4118, 0.8343, 0.976], ["N", 0.4439, 0.2241, 0.9485], ["O", 0.8011, 0.0353, 0.7553], ["B", 0.2713, 0.8888, 0.5483], ["N", 0.3363, 0.1369, 0.8895], ["N", 0.4607, 0.2153, 0.7205], ["N", 0.7805, 0.7779, 0.6536], ["N", 0.8457, 0.9141, 0.4384], ["B", 0.1232, 0.5073, 0.5657], ["B", 0.6841, 0.389, 0.4783], ["N", 0.0785, 0.6192, 0.5646], ["B", 0.4818, 0.4817, 0.7207], ["N", 0.7745, 0.3553, 0.5842], ["B", 0.6996, 0.8069, 0.6851], ["B", 0.4753, 0.3259, 0.9224], ["B", 0.7065, 0.8397, 0.5602], ["N", 0.9044, 0.5665, 0.8423], ["N", 0.9919, 0.8509, 0.7949], ["O", 0.9978, 0.7263, 0.5103], ["N", 0.092, 0.0993, 0.7165], ["B", 0.7354, 0.3318, 0.5461], ["N", 0.7206, 0.8993, 0.8977], ["B", 0.6056, 0.8028, 0.4735], ["B", 0.7856, 0.2018, 0.7041], ["B", 0.5597, 0.216, 0.5407], ["B", 0.8715, 0.5, 0.7022], ["B", 0.9793, 0.6412, 0.5379]]}, "definitions": "The barrier for holes is the channel's valence edge less the insulator's, and that for electrons is the insulator's conduction edge less the channel's. By our own rule, the glass's valence edge passes over one filled level for every 20 anions, which in oxides usually puts it 0.2 to 0.7 eV under the highest, and with nitrogen can put it further. Its conduction edge passes over up to as many empty levels that are spread over fewer than ten atoms.", "notes_on_the_results": {"why_null": "Most of this design's stacks have no gap, so charge can cross their interfaces and pin the line-up. The mean barriers are left null, as are those of each stack with no gap."}, "run_times": ["r²SCAN and HSE06 on the channel's crystal in our DFT code (8 atoms): 44 s on 16 vCPUs (Intel Xeon).", "melt, quench and vibrations of the glass with PET-MAD, 6 runs (150 atoms): 3,141 to 7,347 s each on 4 vCPUs (AMD EPYC).", "r²SCAN relaxation of the glass in our DFT code, 6 runs (150 atoms): 185 to 853 s each on 16 vCPUs (AMD EPYC, Intel Xeon).", "levels of the glass in our DFT code, once with HSE06 and twice with dielectric-dependent PBE0, 6 runs (150 atoms): 237 to 1,122 s each on 16 vCPUs (AMD EPYC, Intel Xeon).", "melt and quench of the insulator on the channel with PET-MAD, 10 runs (288 atoms): 902 to 2,020 s each on 16 vCPUs (AMD EPYC, Intel Xeon).", "r²SCAN relaxation of the stack in our DFT code, 10 runs (288 atoms): 310 to 717 s each on 16 vCPUs (AMD EPYC, Intel Xeon)."]}